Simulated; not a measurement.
{"formula": "Sr3Au4Ga2", "space_group": "C2/m", "property": "orbital make-up of the electronic states", "method": {"name": "r²SCAN, with Löwdin's projections of the states", "program": "our DFT code", "known_error": "In our tests on 61 crystals, our DFT code and VASP agreed within 0.05 eV on a centre and 1 point on a share nine times in ten, but another choice of orbitals often changes a share by 10 to 60% of itself, and typically moves a centre by 0.1 eV, or by 0.3 for an early metal's d and 0.7 for a metal's p."}, "notes": ["Our DFT code projects the states on free atoms' orbitals, made orthogonal by Löwdin's method, and our own script averages over energy, so counts and shares are approximate.", "A shell's centre is the mean energy of the middle 80% of its filled states, over all its element's atoms, and its marks are the means around their 10% and 90% points. Its count includes its share of the bonds, so a formally empty shell has one too.", "Energies are from the Fermi level, and states are counted down to −12 eV, or −17 for Ga 4s and Ga 4p. A shell may have gaps between its marks, so its centre is a mean and needn't be a level. Weight in a distant band can pull a mark far out, and the centre too.", "Densities of states are of both spins, and are converged to about 5%, except beside narrow peaks and in dips. Those at the Fermi level are averaged over about 0.1 eV, so beside a steep edge they take in its tail.", "The rest of the states lies in shells that aren't named, such as most elements' outer s, or in no orbital, as between the atoms. Most metals' empty p shells aren't projected on, so their neighbours' counts and shares take in part of that weight.", "The empty d shell of Sr is projected on for the shares, and not for the counts.", "The d shell of Sr is wide enough to take in part of the neighbours' states, so its weight at the Fermi level can be too high.", "These states are calculated without spin–orbit coupling, which would split Au 5d."], "structure": {"cell": {"a": 11.271, "b": 4.665, "c": 9.024, "beta": 110.83}, "sites": [["Sr", "2a", 0, 0, 0], ["Sr", "4i", 0.3663, 0, 0.309], ["Au", "4i", 0.1054, 0, 0.4161], ["Au", "4i", 0.2789, 0, 0.9236], ["Ga", "4i", 0.3366, 0, 0.667]], "relaxed_in": "r²SCAN", "starting_structure": "a calculated one from the Open Quantum Materials Database"}, "values": {"filled_shells": {"Au 5d": {"electrons_per_atom": 9.7, "centre_eV": -4.7, "lower_mark_eV": -5.5, "upper_mark_eV": -3.8}, "Ga 4s": {"electrons_per_atom": 1.6, "centre_eV": -6.11, "lower_mark_eV": -8.3, "upper_mark_eV": -1.5}, "Ga 4p": {"electrons_per_atom": 2.7, "centre_eV": -2.5, "lower_mark_eV": -5.6, "upper_mark_eV": -0.2}}, "states_at_the_fermi_level_per_eV_per_atom": 0.53, "mean_states_per_eV_per_atom_in_ranges_from_the_fermi_level": {"−1.5 to 0 eV": 0.38, "−0.3 to 0 eV": 0.52, "0 to 0.3 eV": 0.47, "0 to 1.5 eV": 0.46}, "shares_at_the_fermi_level_percent": {"Ga 4p": 39, "Sr 4d": 31, "Au 5d": 6, "Ga 4s": 2, "the rest": 21}, "states_at_the_fermi_level_per_eV_per_atom_of_its_element": {"Sr 4d": 0.5, "Au 5d": 0.073, "Ga 4s": 0.051, "Ga 4p": 0.94}}, "ground_state": {"method": "r²SCAN", "program": "our DFT code", "energy_above_hull_meV_per_atom": 5, "magnetic_order": "none"}, "notes_on_the_results": {"notes": ["Within 1.5 eV of the Fermi level the density of states, per eV and atom and averaged over about 0.1 eV, is highest (0.61) at +0.55 eV. Within 1.5 eV of the Fermi level it is lowest (0.27) at the lower end of that range."]}, "run_times": {"this_property": ["Our DFT code, r²SCAN single point with density of states, 2 runs (9 atoms, 320 k-points, 2,048-point k-mesh for the density of states): 51 s each on 16 vCPUs (AMD EPYC).", "Of these, the runs added for the analysis of the shells (methods run: r²SCAN) used 14 vCPU-minutes.", "Of these, the runs added for the analysis of the Fermi level (methods run: r²SCAN) used 14 vCPU-minutes.", "A calculation may also rest on runs that weren't added for it."]}}